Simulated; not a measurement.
{"property": "capture of carriers at a defect's level", "host": "germanium", "formula": "Ge", "space_group": "Fd-3m", "defect": "Fe on a site of Ge", "symbol": "Fe_Ge", "level": "(0/-1)", "method": "Every value is calculated by DFT, and not measured, in our plane-wave PAW DFT code. Each is under its method's name: the screened hybrid HSE06; DD-r²SCAN, which is r²SCAN with a share of 1/ε∞ = 0.065 of unscreened exact exchange; the middle-range hybrid HISS; or plain r²SCAN, whose gap is too narrow. The cell has 216 sites, on the measured lattice (at 298 K, doi:10.1107/S0021889875010965), with a shifted 2×2×2 k-mesh and smooth cutoffs centred on 390 eV (HSE06 and HISS) and 510 eV (DD-r²SCAN and r²SCAN). The defect's runs and the band edges take large frozen cores for Ge. Each charge's start came from a search of many sites, shapes and spins in r²SCAN and HSE06. HSE06 relaxed those starts. To find two states that a downhill path joins, one charge's structure is then given the other charge and relaxed. Each method relaxed both states at those spins, and followed each along the line through the minima, with closed shells kept unpolarised. Lower electronic states were searched for at both minima's structures, and not at the other points. The points take a looser SCF tolerance than the default, which moved a test's energy by under 0.2 meV. Where the carrier leaves its orbital on the defect, the difference of the two curves is extended as a straight line. Levels have Kumagai and Oba's correction (Phys. Rev. B 89, 195205), and count from that method's own band edges. Cross-sections follow Alkauskas, Yan and Van de Walle (Phys. Rev. B 90, 075202), on each method's anharmonic curves. All take HSE06's electron–phonon coupling with the bands within 26 meV of the edge, uncorrected for the cell's charge, and a point charge's Sommerfeld factor at HSE06's harmonic mean mass. That analysis is by our own code. There is no spin–orbit coupling, dispersion term, vibrational entropy or narrowing of the gap by vibrations.", "lab_check": {"result": "This kind missed most of the marks that were set before it was compared with measurements. Only its levels passed. The figures are HSE06's, mostly for Si, Ge and GaN, and no gate oxide or silicon nitride was checked.", "levels": "Passed in HSE06 and DD-r²SCAN, and missed in the other two. 55 of 57 were found, and missed by 0.13 eV on average (10% of the gap), and by up to 0.67. DD-r²SCAN's missed by 0.13, HISS's by 0.18 and r²SCAN's by 0.28. Differences within a host missed by 0.14 eV, which is 90% of their mean size, though those over 0.2 eV had the right sign in 93% of pairs. The only three in oxides (Ga₂O₃ and ZnO) were all about 0.4 eV too shallow (34 to 71% of their depth). HSE06's gaps of GaN and AlN are 8% too narrow, and the other hybrids' 5 to 16% too wide. Oxides' gaps may be further off.", "relaxation_energies": "Missed. 20 were too large by 0.17 eV on average (53% of the measured mean), as an offset and not a factor, and the other hybrids' were larger still. In GaN about 0.07 eV of that comes from how the measured ones are defined. Changes within a host were good to 28%, and those over 0.1 eV had the right sign in 96% of pairs. Ten phonon energies were 37% too low, largely as they leave out the ions beyond the cell.", "light": "Missed. All 16 energies were too low, by 0.45 eV on average (17%; DD-r²SCAN's missed by 12% and HISS's by 11%) and by up to 1.3 in ZnO, though changes over 0.2 eV within a host all had the right sign. Ten widths in GaN were within 11% on average, but their order was unreliable.", "cross_sections": "Missed badly. 30 of 44 got a value. The 16 that release under three times their relaxation energy were off by a median factor of 10, and by up to 10⁵. The other 14 were off by a median factor of about 6,000, and by up to 10¹⁰ or more, nearly all too low, as were all 7 at attractive centres.", "barriers": "Missed. The cross-sections' own had a value for only 11, which missed by 0.02 eV on average, or as much as their size. Of the 16 classical barriers on the curves, 8 were under 0.1 eV, and the rest were 0.12 to 2.3 eV. So a high barrier or a small cross-section here doesn't show that the real capture is slow."}, "known_error": "A random sample, of 69 levels of 25 defects, was repeated in HSE06 in a cell about twice as large, at one k-point. In gaps over 2 eV the levels moved by 0.3% of the gap on average, the relaxation energies by 1.5% of their mean and the barriers by 5% of theirs. In narrower gaps those were 1.3%, 7% and 27%, the last mostly in a few cases. Cross-sections typically moved under twofold, but at worst by over 10⁵ (in Ge). By the later, fuller set of those repeats, about one in nine distances between the minima, and one in seven Huang–Rhys factors, moved by 10% or more. Searching 26 crossings in all coordinates changed their barriers by about 20% of their mean, and lowered 5 by over 0.1 eV. In a small cell, VASP's HSE06 repeated 172 sums of the two relaxation energies to 0.3% of their mean in the wider gaps, and to 0.5% in the narrower. In one more it ended in another electronic state, and was 55% higher. A barrier that rests on an extended curve is rough. Searching 47 defects again, with three times the random moves, found a state that was over 0.1 eV lower at 5 of their 154 stable charges (3%), all in oxides.", "definitions": "Q is the mass-weighted distance along the straight line from the higher charge's minimum (x = 0) to the lower's (x = 1). A charge's relaxation energy is its energy at the other's structure above its own minimum. Its phonon energy is from the cell's curvature along Q about that minimum, and its Huang–Rhys factor counts the phonons in its relaxation. A barrier on the curves is the least classical energy at which the two states meet, with the carrier at its band's edge. Tunnelling or a crossing off the line can make a real activation energy far lower, and a repulsive centre's field adds to it. Marcus's is (released − λ)²/4λ, for the mean relaxation energy λ, where the two are within twofold. A capture is inverted if it releases more than the final charge's relaxation energy. Light's energies are vertical ones, between the level and that band's edge. They're given where they lie in the gap and both charges keep the carrier on the defect, and don't show that it glows. A width is at half height, for a Gaussian. It takes one vibration along the line for all those in the cell, and so is narrower than they would give wherever soft and stiff ones both take part. A cross-section is for direct capture by many phonons alone, into one final structure, and is the coefficient over √(3kT/m), with the density-of-states mass. It leaves out capture through excited or hydrogen-like states, other vibrations, Auger capture and light, so a real one can be far larger. The carrier is taken to be in its band, though many oxides trap holes by themselves. A host's atom between the sites, with an empty site beside it, has sometimes just swung aside by about 1 Å, with its bonds whole. A small v is a vacancy.", "notes_with_values_in_HSE06_unless_they_name_another_method": ["Some of these results are doubtful; see the notes after them."], "band_gap_eV": {"HSE06": 0.79, "DD-r²SCAN": 0.7, "HISS": 1.06, "r²SCAN": 0.45}, "level_above_valence_band_eV": {"HSE06": 0.15, "DD-r²SCAN": 0.18, "HISS": 0.2, "r²SCAN": 0.15}, "distance_between_the_minima_u½Å": {"HSE06": 2.04, "DD-r²SCAN": 2.12, "HISS": 2.06, "r²SCAN": 2.85}, "longest_move_of_an_atom_Å": {"HSE06": 0.07, "DD-r²SCAN": 0.07, "HISS": 0.08, "r²SCAN": 0.09}, "states": [{"charge": 0, "net_spin_μB": 2, "structure_in_HSE06": "One Fe lies on a 4-fold site of Ge, with 4 Ge at 2.42 Å.", "relaxation_energy_eV": {"HSE06": 0.03, "DD-r²SCAN": 0.03, "HISS": 0.05, "r²SCAN": 0.06}, "phonon_energy_meV": {"HSE06": 7, "DD-r²SCAN": 8, "HISS": 11, "r²SCAN": 8}, "Huang_Rhys_factor": {"HSE06": 3.8, "DD-r²SCAN": 3.6, "HISS": 4.3, "r²SCAN": 7.8}}, {"charge": -1, "net_spin_μB": 3, "structure_in_HSE06": "One Fe lies on a 4-fold site of Ge, with 4 Ge at 2.41 Å.", "relaxation_energy_eV": {"HSE06": 0.04, "DD-r²SCAN": 0.05, "HISS": 0.06, "r²SCAN": 0.04}, "phonon_energy_meV": {"HSE06": 10, "DD-r²SCAN": 10, "HISS": 12, "r²SCAN": 9}, "Huang_Rhys_factor": {"HSE06": 4.2, "DD-r²SCAN": 5.1, "HISS": 4.9, "r²SCAN": 4.2}}], "electron_capture": {"reaction": "Fe_Ge(0) + e⁻ → Fe_Ge(-1)", "centre": "neutral", "energy_released_eV": {"HSE06": 0.65, "DD-r²SCAN": 0.52, "HISS": 0.87, "r²SCAN": 0.3}, "barrier_rests_on_an_extended_curve_in": "HSE06, DD-r²SCAN, HISS and r²SCAN", "barrier_on_the_curves_eV": {"HSE06": "over 2.5", "DD-r²SCAN": 1.17, "HISS": "over 2.5", "r²SCAN": 0.19}, "Marcus's_barrier_eV": {"HSE06": "over 2.5", "DD-r²SCAN": 1.51, "HISS": "over 2.5", "r²SCAN": 0.32}, "emitted_light_eV": {"HSE06": 0.6, "DD-r²SCAN": 0.47, "HISS": 0.81, "r²SCAN": 0.26}, "its_width_at_0_K_eV": {"HSE06": 0.05, "DD-r²SCAN": 0.05}, "absorbed_light_that_frees_the_carrier_eV": {"HSE06": 0.67, "DD-r²SCAN": 0.55, "HISS": 0.91, "r²SCAN": 0.36}, "no_cross_section": "No usable electron–phonon coupling was obtained."}, "hole_capture": {"reaction": "Fe_Ge(-1) + h⁺ → Fe_Ge(0)", "centre": "attractive", "energy_released_eV": {"HSE06": 0.15, "DD-r²SCAN": 0.18, "HISS": 0.2, "r²SCAN": 0.15}, "barrier_rests_on_an_extended_curve_in": "HSE06 and r²SCAN", "barrier_on_the_curves_eV": {"HSE06": "0.3 to 0.8, by where the extension begins", "DD-r²SCAN": "not found, as the level stops moving", "HISS": "not found, as the level stops moving", "r²SCAN": 0.05}, "Marcus's_barrier_eV": {"HSE06": 0.09, "DD-r²SCAN": 0.13, "HISS": 0.1, "r²SCAN": 0.05}, "emitted_light_eV": {"HSE06": 0.12, "DD-r²SCAN": 0.15, "HISS": 0.15, "r²SCAN": 0.09}, "its_width_at_0_K_eV": {"HSE06": 0.03, "DD-r²SCAN": 0.02, "HISS": 0.04, "r²SCAN": 0.05}, "absorbed_light_that_frees_the_carrier_eV": {"HSE06": 0.19, "DD-r²SCAN": 0.23, "HISS": 0.26, "r²SCAN": 0.19}, "no_cross_section": "No usable electron–phonon coupling was obtained."}, "agreement_between_methods": {"the_level_lies": {"in the gap's lower half": "HSE06, DD-r²SCAN, HISS and r²SCAN"}, "the_electron's_capture_is": {"inverted": "HSE06, DD-r²SCAN, HISS and r²SCAN"}, "the_hole's_capture_is": {"inverted": "HSE06, DD-r²SCAN, HISS and r²SCAN"}, "range_of_λ_among_the_hybrids_as_percent_of_its_mean": 44}, "atoms_in_HSE06": {"orbital_that_takes_the_carrier": "By Löwdin's projections at x = 0.5 and one k-point, which can make like atoms differ, it has 13% on Ge3 (mostly p) and 11% on Ge4 (mostly p), and 27% on the half of the atoms that is furthest from the defect.", "bonds_and_near_distances_that_change_most_Å_from_0_to_-1": ["Ge4–Ge5 2.442 → 2.423", "Ge2–Ge7 2.442 → 2.423", "Ge1–Ge6 2.441 → 2.422", "Ge8–Ge3 2.441 → 2.423", "Ge9–Ge5 2.448 → 2.431", "Ge10–Ge6 2.448 → 2.431"], "columns": "atom | place at x = 0, in Å from the defect's middle | move to x = 1, in Å | moments at x = 0 and 1, in μB", "nearest_atoms": ["Fe1 | 0.00 0.00 0.00 | 0.00 0.00 0.00 | 3.18 3.25", "Ge1 | -1.43 1.38 -1.39 | 0.01 -0.06 -0.04 | -0.07 -0.03", "Ge2 | 1.43 1.38 1.38 | -0.01 -0.06 0.04 | -0.07 -0.03", "Ge3 | -1.43 -1.38 1.39 | 0.01 0.06 0.04 | -0.07 -0.03", "Ge4 | 1.43 -1.38 -1.39 | -0.01 0.06 -0.04 | -0.07 -0.03", "Ge5 | 2.84 -0.01 -2.83 | 0.02 -0.01 -0.04 | -0.01 0.01", "Ge6 | -2.84 0.01 -2.83 | -0.02 0.01 -0.04 | -0.01 0.01", "Ge7 | 2.84 0.01 2.83 | 0.02 0.01 0.04 | -0.01 0.01", "Ge8 | -2.84 -0.01 2.83 | -0.02 -0.01 0.04 | -0.01 0.01", "Ge9 | 4.26 -1.42 -4.25 | 0.02 0.00 -0.02 | -0.01 0.00", "Ge10 | -4.26 1.42 -4.25 | -0.02 0.00 -0.02 | -0.01 0.00"]}, "curves_in_HSE06": {"columns": "x | Q in u½Å | the cell's energy in eV above its own minimum, of Fe_Ge(0) | of Fe_Ge(-1). Brackets mark a point that the curve leaves out, as one charge's electrons are changing their state there or before it, and a dash one that wasn't obtained.", "points": ["-7.67 | -15.67 | 2.597 | –", "-5.82 | -11.90 | 1.409 | –", "-4.14 | -8.46 | 0.650 | –", "-2.28 | -4.67 | 0.167 | (0.202)", "0.00 | 0.00 | 0.000 | 0.041", "0.25 | 0.51 | 0.002 | 0.024", "0.50 | 1.02 | 0.007 | 0.011", "0.75 | 1.53 | 0.015 | 0.003", "1.00 | 2.04 | 0.027 | 0.000", "2.76 | 5.64 | 0.257 | 0.164", "4.36 | 8.90 | (0.726) | 0.605", "6.08 | 12.42 | (1.538) | 1.403", "7.89 | 16.12 | (2.739) | 2.602"]}, "host_crystal": {"primitive_cell_Å": ["0.0000 2.8289 -2.8289", "-2.8285 -2.8288 0.0000", "0.0000 2.8289 2.8289"], "supercell_matrix": [[3, 6, 3], [3, 0, 3], [3, 0, -3]], "nearest_image_Å": 17, "means_over_directions_in_HSE06": {"optical_permittivity": 15.36, "static_permittivity": 15.4}, "masses_of_one_band_and_valley_in_HSE06": {"electron": {"density_of_states": 0.21, "harmonic_mean": 0.12}, "hole": {"density_of_states": 0.39, "harmonic_mean": 0.077}}}, "notes_on_the_results": {"notes_with_values_in_HSE06_unless_they_name_another_method": ["In the search for starts Fe_Ge(0) had another spin within 0.1 eV, so its spin is undecided.", "Fe_Ge(0) has opposed moments, and may be a broken-symmetry stand-in for its true spin state.", "This Fe_Ge(-1) lies 0.15 eV above the lowest that was found at that charge, which has a net spin of 5 μB against this one's 3. The level between the two charges' lowest states is at 0.00 eV from the valence band's edge.", "At its own structure Fe_Ge(-1) has a lower electronic state than the one whose values are given: by 0.08 eV in r²SCAN (net spin 5 μB).", "At the other charge's structure Fe_Ge(-1) has a lower electronic state than the one whose values are given: by 0.24 eV in DD-r²SCAN (net spin 5 μB) and 0.15 eV in r²SCAN (net spin 5 μB).", "One carrier changes the net spin by only 1 μB, so no single capture joins the two charges' lowest states.", "In HSE06, DD-r²SCAN and r²SCAN the carrier's orbital reaches across much of the cell, so its values may depend on the cell's size.", "In DD-r²SCAN and HISS the level stops moving along the line before it reaches the valence band. An excited state, which an extended curve may follow, or other motions could still take it there, so this doesn't show that holes are captured slowly.", "In HISS the curves leave out one or more points at or between the minima, from where the energy or slope breaks from their trend, so barriers beyond that are less sure.", "In r²SCAN the carrier changes its orbital on the defect between the minima. The curves keep to one orbital, so barriers beyond that change are less sure."]}, "run_times": ["HSE06 relaxation and search for lower electronic states in our DFT code, 4 runs (216 atoms): 110 to 166 s each on one H200.", "HSE06 in our DFT code: both charges' relaxations, the points of both curves, and the searches for lower electronic states (216 atoms): 1,201 s on one H200.", "HSE06 relaxation of the perfect supercell, and band edges in the primitive cell, in our DFT code (216 atoms): 19 s on one H200.", "HSE06 electron–phonon couplings with the band edges in our DFT code (216 atoms): 1,286 s on one H200.", "DD-r²SCAN in our DFT code: both charges' relaxations, the points of both curves, and the searches for lower electronic states (216 atoms): 1,544 s on one H200.", "DD-r²SCAN relaxation of the perfect supercell, and band edges in the primitive cell, in our DFT code (216 atoms): 24 s on one H200.", "HISS in our DFT code: both charges' relaxations, the points of both curves, and the searches for lower electronic states (216 atoms): 1,228 s on one H200.", "HISS relaxation of the perfect supercell, and band edges in the primitive cell, in our DFT code (216 atoms): 32 s on one H200.", "r²SCAN in our DFT code: both charges' relaxations, the points of both curves, and the searches for lower electronic states (216 atoms): 6,327 s on 32 vCPUs (AMD EPYC).", "r²SCAN relaxation of the perfect supercell, and band edges in the primitive cell, in our DFT code (216 atoms): 76 s on 32 vCPUs (AMD EPYC)."]}